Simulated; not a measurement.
{"formula": "CuMgSi4O10", "space_group": "P4/ncc", "property": "magnetic ground state among collinear orders", "method": {"name": "r²SCAN+U (U = 3 eV on Cu)", "program": "dft", "known_error": "It can choose the wrong order, or give one to a crystal that really has none, and on three antiferromagnets of divalent Cu in our tests, r²SCAN with a U made the strongest coupling 1.3 to 1.9 times the measured one. Its competing phases and elements may have used any of our builds. Put on one zero, their energies agreed within 0.13 meV per atom in nine of ten, but about one magnetic run in fifty ended in another state."}, "notes": ["The moments are spins alone, and a site's is that within a sphere whose radius is about 0.4 of its atom's shortest bond.", "A label such as O3 counts that element's sites, in the structure's order.", "In our tests on ten oxides and oxychlorides of divalent Cu, the gap in r²SCAN with a U missed measured ones by 0.4 eV on average, and was from 1.0 too narrow to 0.4 too wide."], "caution": "Some of these results are doubtful; see the notes after them.", "values": {"magnetic_order": "ferromagnetic", "kind_of_order_is_decided_in_this_method": false, "net_moment_μB_per_formula_unit": 1.0, "magnetisation_T": 0.062, "site_moments_μB": {"Cu": 0.74, "O3": 0.05}}, "structure": {"origin_choice": 2, "cell": {"a": 7.167, "c": 14.68}, "sites": [["Cu", "4c", 0.25, 0.25, 0.0708], ["Mg", "4b", 0.75, 0.25, 0], ["Si", "16g", 0.0087, 0.5819, 0.1434], ["O", "8f", 0.5517, 0.4483, 0.25], ["O", "16g", 0.0038, 0.6956, 0.6223], ["O", "16g", 0.01, 0.6665, 0.4253]], "relaxed_in": "r²SCAN+U (U = 3 eV on Cu)", "starting_structure": "a calculated one from the Alexandria database"}, "ground_state": {"method": "r²SCAN+U", "program": "dft", "energy_above_hull_meV_per_atom": 55}, "notes_on_the_results": {"notes": ["The lowest orders that were compared lie within 1 meV per magnetic atom of each other, so in this method the crystal would order only below about 10 K, if at all, unless other pairs of spins couple more strongly.", "The magnetic order is undecided, since the lowest states are too close to rank with confidence. One of them has opposed spins and no net moment, and the values are for another.", "This is the lowest state found from 13 collinear starts. With the full k-points, and relaxed only where that promised a gain, the best other state, in which the share of Cu–Cu pairs that are opposed is all at 5.48 Å, none at 7.17 Å and all at 7.31 Å, lies within 0.1 meV per Cu of it. The gap depends on the order: in r²SCAN+U and on the same k-points, another state, with opposed spins and no net moment, has a gap that is 0.07 eV wider.", "The electrons with a U may settle in several states, and this is the lowest that a search found in this cell."]}}